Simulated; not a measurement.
{"formula": "SrNi", "space_group": "P6_3/mmc", "property": "one free layer's structure and bands, and the energy to peel it off the crystal", "method": {"name": "r²SCAN+rVV10", "program": "dft", "known_error": "Layers with moments or a Hubbard U are all but untested against measurement, and in our tests of r²SCAN+rVV10 on others its exfoliation energies lay within the wide scatter of measurements for three crystals and 35% under the one measurement for a fourth, and of gapless layers only graphene has been compared, whose work function it put 0.3 eV too low."}, "notes": ["The layer's values leave out spin–orbit coupling.", "The free layer keeps the order of spins that it has within the crystal, though the crystal as a whole is antiferromagnetic, and no other was tried.", "r²SCAN can give a metal moments that the real one lacks, so the layer's may be false, and so may the bands that it has with them.", "The layer was relaxed with about 14 Å of vacuum between its images, keeping its symmetry, and wasn't tested for distortions or unstable vibrations. Its cell is converged to about 0.3% by its stress, with any steps made between relaxations in fixed cells.", "The space group and the ground state are the bulk crystal's, as are the sizes of the errors in the later notes, though their warnings about the method hold for the layer too."], "caution": "Some of these results are doubtful; see the notes after them.", "values": {"exfoliation_energy_meV_per_Å2": 49.9, "exfoliation_energy_meV_per_atom": 177, "layer_band_gap_eV": 0.0, "layer_states_at_fermi_level_per_eV_per_atom": 0.37, "layer_work_function_eV": 2.95, "layer_magnetic_order": "ferromagnetic", "layer_net_moment_μB_per_formula_unit": 0.57, "layer_thickness_between_outermost_nuclei_Å": 3.88, "layer_strain_when_freed_percent": 1.3, "layer_spacing_in_the_crystal_Å": 7.92, "shortest_contact_between_layers_Å": 4.56}, "structure": {"free_layer": {"layer_group_in_its_standard_setting": "p6/mmm", "cell": {"a": 4.103, "b": 4.103, "gamma": 120.0}, "columns": ["element", "x", "y", "height_Å", "moment_within_its_sphere_μB"], "atoms": [["Sr", 0.0, 0.0, -1.939, 0.0], ["Sr", 0.0, 0.0, 1.939, 0.0], ["Ni", 0.3333, 0.6667, 0.0, -0.41], ["Ni", 0.6667, 0.3333, 0.0, -0.41]], "relaxed_in": "r²SCAN+rVV10"}, "bulk_crystal": {"cell": {"a": 4.05, "c": 15.84}, "sites": [["Sr", "4f", "1/3", "2/3", 0.6234], ["Ni", "2b", 0, 0, 0.25], ["Ni", "2c", "1/3", "2/3", 0.25]], "relaxed_in": "r²SCAN+rVV10", "starting_structure": "a calculated one from the Open Quantum Materials Database"}}, "ground_state": {"method": "r²SCAN+rVV10", "program": "dft", "energy_above_hull_meV_per_atom": 8, "magnetic_order": "antiferromagnetic", "kind_of_order_is_decided_in_this_method": false}, "notes_on_the_results": {"notes": ["Those differ slightly, which adds to the error of any difference between the runs, and can by itself fail a check.", "The shortest contact between the crystal's layers is Sr–Sr, which may be partly a chemical bond, unlike those in the van der Waals crystals of our tests.", "The remaining notes are on the crystal's structure and ground state.", "The magnetic order is undecided, since the lowest states are too close to rank with confidence. DFT often gives a metal weak moments that the real one lacks, so this one's may not be real."]}, "run_times": {"this_property": ["r²SCAN+rVV10 single point, 2 runs (8 atoms, 980 k-points, spin-polarised): 39 s to 3.4 min each on 16 vCPUs (Intel Xeon).", "r²SCAN+rVV10 single point, 2 runs (4 atoms, 196 k-points, spin-polarised, cell with vacuum): 72 to 80 s each on 4 vCPUs (Intel Xeon).", "r²SCAN+rVV10 relaxation in a fixed cell, 3 runs (4 atoms, 196 k-points, spin-polarised, cell with vacuum): from 34 s (4 steps) to 2.2 min (3 steps) on 16 vCPUs (Intel Xeon), summing to 3.6 min.", "r²SCAN+rVV10 single point with band energies (4 atoms, 196 k-points, bands at 96 k-points, spin-polarised, cell with vacuum): 23 s on 16 vCPUs (Intel Xeon).", "Together these used 2.3 vCPU-hours."]}}